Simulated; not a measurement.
{"formula": "SrCa6Sn3N2", "space_group": "Cmmm", "property": "Bader charges", "method": {"name": "r²SCAN, with Bader's analysis of the density", "program": "our DFT code", "known_error": "In our tests on over 100 crystals, our DFT code's and VASP's mean charges of an element differed by 0.01 e in the median, and by about 0.3 e at most, in perchlorates, where our DFT code's match a calculation with all the electrons."}, "notes": ["Sites are numbered by element in the order of the structure's list, and are given only where an element's atoms differ by 0.05 e or more.", "A Bader charge is not an oxidation state: in a salt it's usually smaller, and in an alloy it also counts how the atoms share the space.", "Our own script averages the atoms' charges, and gives any maximum of the density on a bond between two like atoms of a non-metal or metalloid to those atoms.", "Electrons between the atoms, as in an electride, count as an atom's unless the density has a maximum there.", "The values leave out spin–orbit coupling."], "structure": {"cell": {"a": 4.864, "b": 24.632, "c": 4.958}, "sites": [["Sr", "2a", 0, 0, 0], ["Ca", "4i", 0, 0.1993, 0], ["Ca", "4i", 0, 0.3991, 0], ["Ca", "4j", 0, 0.0974, 0.5], ["Sn", "2c", 0.5, 0, 0.5], ["Sn", "4j", 0, 0.2901, 0.5], ["N", "4i", 0, 0.1078, 0]], "relaxed_in": "r²SCAN", "starting_structure": "a calculated one from the Open Quantum Materials Database"}, "values": {"mean_charges_e": {"Sr": 1.3, "Ca": 1.35, "Sn": -1.78, "N": -2.05}, "charges_of_unlike_sites_e": {"Sn1": -2.48, "Sn2": -1.42}, "mean_basin_volumes_Å3": {"Sr": 19.1, "Ca": 15.1, "Sn": 48.6, "N": 20.8}}, "ground_state": {"method": "r²SCAN", "program": "our DFT code", "energy_above_hull_meV_per_atom": 13, "magnetic_order": "none"}, "run_times": {"this_property": ["Our DFT code, r²SCAN single point with Bader charges (12 atoms, 280 k-points): 43 s on 4 vCPUs (AMD EPYC)."]}}